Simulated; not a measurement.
{"material": "amorphous SiO₂/largely crystalline HfO₂ with an oxide layer of 50% Eu and 50% Lu, at 10.9×10¹⁴ cations/cm²", "family": "thinner and thicker dipole layers between amorphous silica and largely crystalline hafnia", "design": {"dopant": "Eu", "codopant": "Lu", "share": 50, "cations": 12}, "added_cations_1e14_per_cm2": {"Eu": 5.44, "Lu": 5.44}, "method": "Learned potentials made this structure. NEP89 quenched the two films, and PET-MAD relaxed them, and then, with every mass set to 25 u, melted the middle of the stack at 5000 K, held it at 3200 K for 4.5 ps, cooled it to 1400 K in 9 ps and then to 100 K, and relaxed it. r²SCAN in VASP at 420 eV (PAW, Γ point, dipole correction) then relaxed it for up to 12 steps, towards 0.12 eV/Å. Atoms tagged 0 stayed where the potentials put them, and those tagged 2 moved as one body. A threshold shift is the vacuum step of a blank, which is the same stack with a layer of HfO₂, less this stack's. The learned potential is poor for open 4f shells, so it melted Y in place of Eu, and only the DFT relaxation tells the two apart. There Eu is trivalent, with its 4f electrons held in the core, so their levels are left out of the gap. Our DFT code has no PAW file of Eu, Gd or Yb with 4f in the core, so VASP calculated these cells. The undoped ones are our DFT code's. The blank's layer has as many cations as this one. What HSE06 adds to the blank is taken from a blank with eight. No cell was tested for whether bonds still join the silica to the hafnia.", "check_against_measurements": "At this dose the method failed its check. With La, Al and Y, mean shifts from the blank were 0.37 V off, where predicting no shift gives 0.29, though the three came out in the measured order. From the stack with no layer, which wasn't the check's zero, they were 0.20 V off. The measured values were interpolated or scaled from other doses, and the other elements and quantities are unchecked at this one. No measured shift was compared for Eu. No measured shift was compared for Lu.", "limits": "There is no silicon channel, gate metal or fixed charge, and the layer was put at the interface by hand. The potentials have no explicit long-range electrostatics. PET-MAD's energies favour large dipoles more than r²SCAN's do, so it probably exaggerates differences between layers. The slab's free faces can set its gap. The melt's height is fixed by an assumed volume for each oxide, which the added thickness mostly repeats.", "note": "This is one small glass. Its step scatters from glass to glass by 0.6 to 1.2 V, depending on the layer, so only the mean of many is a prediction. A state's shares are of its weight inside VASP's PAW spheres, and another division would give other shares.", "zero_of_the_shifts": "The blank only adds HfO₂ to HfO₂, which should shift nothing, yet its vacuum step lies 0.41 ± 0.05 V from that of the stack with no layer, for an unknown cause. So the zero of these shifts is unsure by about that much, and those from the blank were mostly more negative than the measured ones.", "threshold_shift_of_all_cells_V": {"mean": -0.545, "standard_error": 0.083, "cells": 128, "mean_from_the_stack_with_no_layer": -0.135}, "r2SCAN": {"vacuum_step_hafnia_less_silica_eV": 0.727, "slab_gap_eV": 3.405, "highest_filled_state_shares": {"Si": 0.0, "O": 0.94, "Hf": 0.06, "Lu": 0.0, "Eu": 0.01}, "lowest_empty_state_shares": {"Si": 0.17, "O": 0.42, "Hf": 0.0, "Lu": 0.08, "Eu": 0.33}, "threshold_shift_V": -3.288, "largest_force_left_eV_per_angstrom": 0.385, "dopants": {"Eu": {"effective_coordination_number": 4.8, "oxygen_bond_angstrom": 2.289, "share_of_its_oxygens_on_Si": 0.48, "share_of_its_oxygens_on_Hf": 0.56}, "Lu": {"effective_coordination_number": 5.3, "oxygen_bond_angstrom": 2.191, "share_of_its_oxygens_on_Si": 0.52, "share_of_its_oxygens_on_Hf": 0.52}}, "Si_O_Si_bridges": 37, "oxygens_on_one_Si": 22, "O_O_bonds": 0}, "structure_from_the_learned_potentials": {"cell_angstrom": [10.5, 10.5, 31.0], "elements": "Si O O O O O Si Si Si O O Si O O O O Si O Si O O Si Si O O O Si O O Si O O Si Si O Si O Si O O Si Si Si O O O O O Si O O O O O O O O O Si O O O Si O Si O Si O O O Si O Hf Hf Hf O O O O O O O O O O O O Hf Hf Hf O O Hf Hf Hf O Hf Hf O Hf Hf O O O O O Hf O O O Hf Hf O Hf O O O Hf O Hf O O O O O O O O Hf O O O O O O Hf Hf Hf O Hf O O O O Lu O Eu O O Eu O O Lu Lu Eu Eu O O O O O Eu O O Lu O Lu O Eu O Lu O O O", "tags": "111000101110100101011000000101000111100011001001010100101011011010010101222211222112211111121122212121211122111121112212211112222212212122211122111111111111111111111111111111", "positions_angstrom": [[8.32, 4.11, 11.114], [8.955, 5.255, 10.09], [5.456, 9.567, 10.592], [1.648, 9.165, 5.862], [3.771, 7.743, 5.484], [7.476, 1.032, 6.125], [2.919, 1.666, 15.504], [8.667, 5.42, 8.538], [3.711, 6.594, 15.135], [2.372, 1.234, 11.693], [6.75, 3.87, 10.715], [5.131, 8.196, 6.271], [7.306, 7.225, 13.719], [7.151, 5.95, 8.418], [3.136, 3.356, 7.427], [1.851, 9.207, 11.841], [9.757, 3.975, 6.515], [9.132, 2.766, 11.044], [4.71, 3.02, 7.399], [2.848, 3.763, 12.162], [1.78, 4.23, 9.71], [0.182, 9.459, 6.478], [2.316, 7.725, 6.18], [6.136, 0.165, 8.147], [9.752, 8.157, 6.14], [8.655, 4.036, 7.704], [6.038, 0.501, 6.587], [9.848, 7.132, 11.912], [9.465, 2.635, 5.71], [1.822, 4.67, 11.33], [4.958, 1.707, 6.461], [1.26, 6.576, 5.761], [10.224, 6.617, 6.325], [3.411, 2.276, 12.415], [3.54, 1.851, 13.952], [5.826, 2.583, 10.39], [6.071, 4.801, 13.56], [5.891, 5.716, 7.429], [1.317, 1.88, 8.728], [0.708, 3.971, 7.232], [6.571, 10.276, 9.684], [5.994, 6.349, 13.264], [0.189, 0.71, 8.887], [9.818, 6.382, 7.897], [8.696, 9.717, 15.081], [0.458, 9.828, 8.054], [9.933, 0.17, 5.762], [6.845, 1.294, 10.344], [9.016, 1.282, 6.478], [0.422, 4.62, 12.15], [6.062, 6.858, 6.255], [0.161, 0.234, 10.453], [9.345, 1.273, 8.099], [4.539, 5.926, 8.32], [3.331, 7.861, 10.003], [2.402, 7.455, 7.79], [5.984, 10.063, 14.602], [9.585, 5.311, 5.587], [1.174, 0.185, 11.887], [5.882, 6.93, 11.693], [4.741, 8.423, 7.842], [7.672, 9.779, 12.648], [9.89, 5.712, 12.808], [5.104, 2.772, 8.943], [7.478, 10.348, 14.178], [5.697, 9.625, 5.764], [1.774, 3.389, 8.298], [2.186, 6.223, 11.379], [5.662, 4.224, 6.829], [4.664, 5.422, 15.656], [3.788, 7.325, 8.597], [7.991, 9.527, 9.997], [4.363, 4.563, 25.076], [7.864, 9.816, 25.095], [6.113, 1.899, 23.98], [7.863, 0.784, 23.702], [2.546, 6.96, 21.985], [7.954, 4.659, 19.21], [6.115, 8.521, 25.464], [4.364, 3.31, 23.492], [7.867, 8.565, 23.509], [0.073, 4.713, 21.035], [4.359, 3.174, 18.951], [6.111, 5.71, 25.509], [6.11, 0.464, 25.516], [9.558, 2.937, 15.828], [4.306, 9.416, 18.514], [8.448, 9.336, 18.079], [4.274, 2.87, 20.97], [7.746, 8.141, 21.232], [4.556, 1.011, 20.196], [4.363, 0.783, 23.694], [7.131, 6.103, 18.079], [1.175, 5.052, 19.315], [4.363, 9.817, 25.091], [0.863, 0.784, 23.695], [0.863, 4.564, 25.082], [4.286, 4.257, 17.232], [4.366, 8.562, 23.508], [4.299, 9.58, 20.51], [7.862, 4.563, 25.08], [7.845, 5.434, 16.314], [2.613, 0.467, 25.512], [3.957, 0.801, 16.389], [6.384, 9.724, 21.224], [10.441, 4.846, 17.776], [2.615, 7.153, 23.989], [9.61, 3.271, 25.455], [9.476, 1.922, 21.819], [1.406, 1.06, 15.398], [4.334, 6.026, 21.424], [1.102, 8.064, 21.256], [9.616, 8.523, 25.465], [7.765, 0.786, 21.152], [4.345, 7.513, 20.178], [0.722, 2.854, 19.366], [7.864, 6.038, 23.696], [9.612, 1.902, 23.984], [7.738, 2.072, 19.696], [9.615, 7.154, 23.99], [2.615, 5.712, 25.51], [2.553, 2.134, 21.836], [8.79, 9.804, 20.176], [9.627, 7.548, 21.797], [2.544, 5.339, 17.732], [2.614, 3.271, 25.447], [0.859, 3.311, 23.498], [9.614, 0.466, 25.516], [2.613, 1.9, 23.978], [7.863, 3.311, 23.495], [7.721, 7.608, 19.334], [9.613, 5.711, 25.51], [0.865, 6.036, 23.696], [2.975, 4.616, 20.684], [0.864, 8.562, 23.508], [0.72, 2.89, 21.356], [0.863, 9.818, 25.091], [6.114, 7.154, 23.988], [6.112, 3.269, 25.449], [9.911, 0.985, 15.472], [6.228, 6.969, 21.906], [6.27, 2.074, 21.866], [4.365, 6.036, 23.691], [2.613, 8.524, 25.462], [8.754, 0.868, 11.706], [5.927, 3.09, 16.684], [5.281, 1.354, 18.12], [1.408, 7.09, 19.516], [9.685, 8.164, 17.168], [9.298, 2.939, 18.183], [10.018, 5.9, 14.391], [2.754, 3.189, 16.116], [8.663, 7.364, 15.521], [7.582, 3.862, 21.159], [1.076, 7.704, 10.49], [7.23, 3.749, 15.072], [3.773, 7.832, 16.208], [5.593, 4.47, 21.166], [9.487, 0.674, 17.368], [8.465, 4.912, 12.523], [5.174, 5.871, 18.234], [4.202, 8.436, 11.855], [2.221, 6.151, 14.839], [4.555, 7.128, 13.766], [5.368, 9.282, 16.452], [4.802, 2.221, 11.582], [3.376, 7.327, 18.3], [6.806, 10.44, 17.632], [0.983, 4.724, 15.882], [7.033, 7.942, 16.881], [7.761, 7.977, 11.637], [8.024, 1.427, 14.028], [2.326, 9.544, 20.9], [0.026, 0.491, 12.948]]}, "structure_after_r2SCAN": {"cell_angstrom": [10.5, 10.5, 31.0], "elements": "Si O O O O O Si Si Si O O Si O O O O Si O Si O O Si Si O O O Si O O Si O O Si Si O Si O Si O O Si Si Si O O O O O Si O O O O O O O O O Si O O O Si O Si O Si O O O Si O Hf Hf Hf O O O O O O O O O O O O Hf Hf Hf O O Hf Hf Hf O Hf Hf O Hf Hf O O O O O Hf O O O Hf Hf O Hf O O O Hf O Hf O O O O O O O O Hf O O O O O O Hf Hf Hf O Hf O O O O Lu O Eu O O Eu O O Lu Lu Eu Eu O O O O O Eu O O Lu O Lu O Eu O Lu O O O", "tags": "111000101110100101011000000101000111100011001001010100101011011010010101222211222112211111121122212121211122111121112212211112222212212122211122111111111111111111111111111111", "positions_angstrom": [[8.384, 4.038, 11.06], [8.96, 5.243, 10.078], [5.52, 9.578, 10.545], [1.648, 9.165, 5.862], [3.771, 7.743, 5.484], [7.476, 1.032, 6.125], [2.886, 1.564, 15.356], [8.667, 5.42, 8.538], [3.76, 6.416, 14.902], [2.29, 1.375, 11.562], [6.827, 3.787, 10.647], [5.131, 8.196, 6.271], [7.329, 7.058, 13.451], [7.151, 5.95, 8.418], [3.136, 3.356, 7.427], [1.868, 9.318, 11.857], [9.757, 3.975, 6.515], [9.234, 2.723, 10.903], [4.71, 3.02, 7.399], [2.985, 3.84, 12.024], [1.781, 4.248, 9.674], [0.182, 9.459, 6.478], [2.316, 7.725, 6.18], [6.136, 0.165, 8.147], [9.752, 8.157, 6.14], [8.655, 4.036, 7.704], [6.038, 0.501, 6.587], [9.844, 7.072, 11.769], [9.465, 2.635, 5.71], [1.867, 4.719, 11.279], [4.958, 1.707, 6.461], [1.26, 6.576, 5.761], [10.224, 6.617, 6.325], [3.42, 2.316, 12.29], [3.478, 1.824, 13.806], [5.878, 2.516, 10.348], [5.978, 4.675, 13.153], [5.891, 5.716, 7.429], [1.317, 1.88, 8.728], [0.708, 3.971, 7.232], [6.643, 10.219, 9.624], [5.987, 6.242, 12.957], [0.189, 0.71, 8.887], [9.818, 6.382, 7.897], [8.552, 9.686, 14.881], [0.458, 9.828, 8.054], [9.933, 0.17, 5.762], [6.926, 1.241, 10.292], [9.016, 1.282, 6.478], [0.501, 4.591, 12.154], [6.062, 6.858, 6.255], [0.152, 0.209, 10.439], [9.345, 1.273, 8.099], [4.539, 5.926, 8.32], [3.373, 7.934, 9.992], [2.402, 7.455, 7.79], [5.833, 9.787, 14.152], [9.585, 5.311, 5.587], [1.161, 0.276, 11.865], [5.872, 6.919, 11.441], [4.741, 8.423, 7.842], [7.785, 9.64, 12.408], [9.917, 5.695, 12.714], [5.104, 2.772, 8.943], [7.355, 10.218, 13.892], [5.697, 9.625, 5.764], [1.774, 3.389, 8.298], [2.141, 6.279, 11.269], [5.662, 4.224, 6.829], [4.722, 5.235, 15.418], [3.788, 7.325, 8.597], [8.018, 9.374, 9.758], [4.169, 4.535, 24.746], [7.669, 9.788, 24.765], [5.919, 1.871, 23.65], [7.669, 0.756, 23.372], [2.356, 6.917, 21.672], [7.753, 4.625, 18.97], [5.921, 8.493, 25.134], [4.17, 3.282, 23.162], [7.673, 8.537, 23.179], [-0.06, 4.697, 20.716], [4.27, 3.141, 18.755], [5.917, 5.682, 25.179], [5.916, 0.436, 25.186], [9.475, 2.804, 15.539], [4.288, 9.35, 18.247], [8.333, 9.287, 17.812], [4.099, 2.813, 20.75], [7.572, 8.109, 20.937], [4.308, 0.952, 19.998], [4.169, 0.755, 23.364], [6.979, 6.085, 17.818], [1.067, 5.031, 19.055], [4.169, 9.789, 24.761], [0.669, 0.756, 23.365], [0.669, 4.536, 24.752], [4.206, 4.186, 17.075], [4.171, 8.534, 23.178], [4.137, 9.517, 20.249], [7.668, 4.535, 24.75], [7.782, 5.395, 16.099], [2.419, 0.439, 25.182], [3.973, 0.66, 16.126], [6.211, 9.693, 20.907], [10.33, 4.818, 17.529], [2.421, 7.125, 23.659], [9.416, 3.243, 25.125], [9.266, 1.929, 21.486], [1.375, 0.951, 15.272], [4.153, 5.979, 21.14], [0.927, 8.02, 20.943], [9.422, 8.495, 25.135], [7.589, 0.743, 20.874], [4.142, 7.468, 19.911], [0.586, 2.809, 19.08], [7.67, 6.01, 23.366], [9.418, 1.874, 23.654], [7.447, 1.973, 19.374], [9.421, 7.126, 23.66], [2.421, 5.684, 25.18], [2.35, 2.118, 21.544], [8.613, 9.785, 19.903], [9.445, 7.517, 21.483], [2.461, 5.301, 17.451], [2.42, 3.243, 25.117], [0.664, 3.283, 23.168], [9.42, 0.438, 25.186], [2.419, 1.872, 23.648], [7.669, 3.283, 23.165], [7.585, 7.573, 19.044], [9.419, 5.683, 25.18], [0.671, 6.008, 23.366], [2.812, 4.579, 20.393], [0.67, 8.534, 23.178], [0.537, 2.863, 21.053], [0.669, 9.79, 24.761], [5.92, 7.126, 23.658], [5.918, 3.241, 25.119], [9.876, 0.876, 15.289], [6.05, 6.951, 21.586], [6.081, 2.031, 21.56], [4.17, 6.008, 23.361], [2.419, 8.496, 25.132], [8.734, 0.912, 11.715], [5.861, 3.039, 16.541], [5.297, 1.277, 17.983], [1.279, 7.052, 19.206], [9.59, 8.143, 16.913], [9.122, 2.912, 17.918], [10.029, 5.975, 14.277], [2.738, 3.07, 15.986], [8.571, 7.312, 15.309], [7.351, 3.809, 20.887], [1.081, 7.846, 10.388], [7.063, 3.739, 14.838], [3.778, 7.677, 15.953], [5.409, 4.437, 20.934], [9.442, 0.587, 17.158], [8.544, 4.777, 12.497], [5.038, 5.839, 18.01], [4.247, 8.602, 11.93], [2.287, 5.969, 14.537], [4.6, 6.99, 13.562], [5.274, 9.232, 16.178], [4.832, 2.134, 11.512], [3.266, 7.29, 18.034], [6.784, 10.385, 17.194], [0.944, 4.623, 15.649], [6.923, 7.871, 16.593], [7.776, 7.87, 11.4], [7.782, 1.33, 13.702], [2.158, 9.478, 20.587], [0.003, 0.581, 12.926]]}, "run_times": ["melt and quench of 2 cells with the learned potential PET-MAD, 64 runs (174 atoms): 2,977 to 5,186 s each on 4 vCPUs (AMD EPYC, Intel Xeon).", "r²SCAN relaxation in VASP, 128 runs (174 atoms): 2,202 to 7,858 s each on 16 vCPUs (AMD EPYC, Intel Xeon).", "HSE06 single point in VASP, 4 runs (174 atoms): 1,638 to 2,605 s each on 16 vCPUs (AMD EPYC, Intel Xeon)."]}